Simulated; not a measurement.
{"series": "The Σ9 (552)/(-1-12)[1-10] asymmetric tilt boundary in fcc crystals", "what_changes": "the crystal", "about": "These values are gathered from the members' own records, and the series may have further members that aren't given here. A pair of members is compared in the methods that have both. The methods disagree on it if two put it in opposite orders, each by more than any stated margin, and it's otherwise too close to tell if one is within that margin. Signs are counted likewise. A percentage is null where the mean size is within the margin. Agreement between methods doesn't show that they're right.", "quantities": [{"quantity": "the boundary's energy, in J/m²", "methods_and_checks": ["DFT at 0 K in the DFT code, on the lowest form that a search with potentials found, but for any that was set aside. r²SCAN relaxed it, and PBEsol and RPBE are single points, scaled to their own bulk volumes. The parted faces keep the boundary's repeat, with no larger reconstruction, and may keep part of the boundary. This sort missed its lab check, of clean boundaries in metals. The median of three of our higher-energy boundaries stood for a polycrystal. The energies were measured hot, and ours are at 0 K. Works of separation are unchecked."], "members": [{"member": "Al", "r²SCAN": 0.601, "PBEsol": 0.516, "RPBE": 0.454}, {"member": "Cu", "note": "The grains are distorted even in their middles (an atom's neighbours lie up to 0.19 Å from their places), so the two boundaries interact. ", "r²SCAN": 0.834, "PBEsol": 0.861, "RPBE": 0.676}, {"member": "Ir", "r²SCAN": 1.435, "PBEsol": 1.58, "RPBE": 1.322}, {"member": "Rh", "r²SCAN": 1.307, "PBEsol": 1.458, "RPBE": 1.184}], "agreement": {"margin": 0.02, "all methods": {"on_each_member's_sign": {"agree": 4, "disagree": 0}, "on_each_pair's_order": {"agree": 6, "disagree": 0}}, "PBEsol against r²SCAN": {"on_each_member's_sign": {"agree": 4, "disagree": 0}, "on_each_pair's_order": {"agree": 6, "disagree": 0}, "mean_difference": 0.0595, "mean_absolute_difference_as_percent_of_the_mean_size": 9.8, "mean_absolute_difference_in_changes_between_members_as_percent_of_their_mean_size": 27.8}, "RPBE against r²SCAN": {"on_each_member's_sign": {"agree": 4, "disagree": 0}, "on_each_pair's_order": {"agree": 6, "disagree": 0}, "mean_difference": -0.135, "mean_absolute_difference_as_percent_of_the_mean_size": 13.0, "mean_absolute_difference_in_changes_between_members_as_percent_of_their_mean_size": 5.3}}}, {"quantity": "the work of separation, in J/m²", "methods_and_checks": ["DFT at 0 K in the DFT code, on the lowest form that a search with potentials found, but for any that was set aside. r²SCAN relaxed it, and PBEsol and RPBE are single points, scaled to their own bulk volumes. The parted faces keep the boundary's repeat, with no larger reconstruction, and may keep part of the boundary. This sort missed its lab check, of clean boundaries in metals. The median of three of our higher-energy boundaries stood for a polycrystal. The energies were measured hot, and ours are at 0 K. Works of separation are unchecked."], "members": [{"member": "Al", "r²SCAN": 1.56, "PBEsol": 1.72, "RPBE": 1.29}, {"member": "Cu", "note": "The grains are distorted even in their middles (an atom's neighbours lie up to 0.19 Å from their places), so the two boundaries interact. ", "r²SCAN": 2.76, "PBEsol": 2.92, "RPBE": 1.92}, {"member": "Ir", "r²SCAN": 4.79, "PBEsol": 5.07, "RPBE": 3.89}, {"member": "Rh", "r²SCAN": 3.88, "PBEsol": 4.18, "RPBE": 3.02}], "agreement": {"margin": 0.04, "all methods": {"on_each_member's_sign": {"agree": 4, "disagree": 0}, "on_each_pair's_order": {"agree": 6, "disagree": 0}}, "PBEsol against r²SCAN": {"on_each_member's_sign": {"agree": 4, "disagree": 0}, "on_each_pair's_order": {"agree": 6, "disagree": 0}, "mean_difference": 0.225, "mean_absolute_difference_as_percent_of_the_mean_size": 6.9, "mean_absolute_difference_in_changes_between_members_as_percent_of_their_mean_size": 5.0}, "RPBE against r²SCAN": {"on_each_member's_sign": {"agree": 4, "disagree": 0}, "on_each_pair's_order": {"agree": 6, "disagree": 0}, "mean_difference": -0.717, "mean_absolute_difference_as_percent_of_the_mean_size": 22.1, "mean_absolute_difference_in_changes_between_members_as_percent_of_their_mean_size": 17.7}}}, {"quantity": "the excess volume, in Å³/Å²", "methods_and_checks": ["DFT at 0 K in the DFT code, on the lowest form that a search with potentials found, but for any that was set aside. r²SCAN relaxed it, and PBEsol and RPBE are single points, scaled to their own bulk volumes. The parted faces keep the boundary's repeat, with no larger reconstruction, and may keep part of the boundary. This sort missed its lab check, of clean boundaries in metals. The median of three of our higher-energy boundaries stood for a polycrystal. The energies were measured hot, and ours are at 0 K. Works of separation are unchecked."], "members": [{"member": "Al", "r²SCAN": 0.39}, {"member": "Cu", "note": "The grains are distorted even in their middles (an atom's neighbours lie up to 0.19 Å from their places), so the two boundaries interact. ", "r²SCAN": 0.17}, {"member": "Ir", "r²SCAN": 0.29}, {"member": "Rh", "r²SCAN": 0.25}]}]}